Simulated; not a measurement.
{"formula": "MgZn2Te3", "space_group": "Cc", "property": "point defect", "of": {"defect": "Al on Zn's site", "site": ["Zn", "4a", 0.0011, 0.417, -0.0005]}, "method": {"name": "r²SCAN+rVV10 supercell at one k-point, searched from several starting structures in PBEsol, corrected for its size, and set against HSE06's band edges", "program": "VASP 6.6.1, with our DFT code for the band edges and the permittivity, and pydefect 0.10.1 for the correction", "known_error": "Twenty donors' levels were 0.15 eV from measured ones on average, but the seven deeper than 0.1 eV were 0.4 off and the worst 1.4; formation energies were 0.5 eV off for Schottky and Frenkel pairs, nearly all in halides, and a like calculation of neutral oxygen vacancies was 0.8 eV off."}, "notes": ["Charges from +1 to −1 were calculated, in a supercell of 48 atoms whose images lie 11.6 Å apart. There, at one mean-value k-point, away from Γ, VASP relaxed 13 defect structures with PBEsol, and then, with r²SCAN+rVV10, the best at each charge that the defect held. A relaxation stops, often at its first step in the second functional, once it is predicted to gain under 4 meV more in the first or 8 meV in the second, and that gain is counted. One that runs out of steps may have up to 50 meV left. The size correction (after Kumagai and Oba) uses a static permittivity of 9.2 to 9.3 by axis. Of two sites it is on the one that is lowest at a charge of +1, by 0.01 eV in PBEsol. Its other charges were started only there, and on another site its levels may differ.", "The remaining notes are on the crystal's structure and ground state.", "The gap in r²SCAN+rVV10 is typically 20 to 30% too narrow, by our tests.", "With spin–orbit coupling a gap in r²SCAN+rVV10 is usually too narrow, so it needn't be nearer the real one than the gap without."], "caution": "Some of these results are doubtful; see the notes after them.", "structure": {"cell": {"a": 7.594, "b": 13.187, "c": 7.57, "beta": 109.24}, "sites": [["Mg", "4a", 0, 0.0854, 0], ["Zn", "4a", 0.0005, 0.2537, 0.4993], ["Zn", "4a", 0.0011, 0.417, -0.0005], ["Te", "4a", 0.3681, 0.4094, 0.1139], ["Te", "4a", 0.3702, 0.2424, 0.6284], ["Te", "4a", 0.3875, 0.082, 0.1295]], "relaxed_in": "r²SCAN+rVV10", "starting_structure": "a calculated one from the Alexandria database"}, "values": {"host_band_gap_eV": 2.59, "stable_charges": [1, -1], "transition_levels": [{"charges": "+1/-1", "above_valence_band_eV": 2.27, "below_conduction_band_eV": 0.32}], "formation_energy_with_fermi_level_at_valence_band_top_eV": {"+1": -1.09, "-1": 3.45}, "formation_energy_with_fermi_level_in_mid_gap_eV": 0.2, "growth_for_these_energies": {"favours_the_defect": "most", "chemical_potentials_from_elements_at_0_K_eV": {"Al": 0.0, "Zn": -0.14}, "in_equilibrium_with": ["the phases into which the crystal would decompose, in its place", "elemental Al", "solid ZnTe from the Materials Project", "solid ZnAl₂Te₄ from the Materials Project"]}}, "ground_state": {"method": "r²SCAN+rVV10", "program": "our DFT code", "energy_above_hull_meV_per_atom": 15, "magnetic_order": "none"}, "notes_on_the_results": {"notes": ["Aligned by the mean electrostatic potential, HSE06's valence-band top lies 0.27 eV below r²SCAN+rVV10's, and its conduction-band bottom 0.15 eV above r²SCAN+rVV10's, whose gap is 2.17 eV with the supercell's settings. These values leave out spin–orbit coupling, which narrows the ground state's gap by 0.25 eV. Unless it is said below, a deep level stays put while those edges move, so its depth changes by that edge's shift.", "The level (+1/−1) takes more than one electron at once (negative U), and there the charge 0 lies 0.24 eV higher with its electron self-trapped (and its self-interaction taken out).", "At a charge of +1, it has 4 Te at 2.66 Å, where Zn had 4 Te at 2.64 Å. At a charge of −1, it has 3 Te at 2.72 to 2.79 Å and 2 Mg at 2.92 to 2.95 Å, where Zn had 4 Te at 2.64 Å (of which 1 Te is now 4.16 Å away), and lies 1.7 Å off the site.", "These energies put the crystal 15 meV per atom above its competing phases of other formulas, which is within the functional's error, so it is taken as level with them, which narrows the chemical potentials' range or fixes them.", "These further numbers aren't settled. The distortion that traps the electron costs 0.46 eV, so that its light would peak at 2.05 eV.", "With the Fermi level at the valence-band top, the formation energy is 1.42 eV at a charge of 0. By these runs that charge is never stable.", "With the Fermi level less than 1.09 eV above the valence-band top its energy is below zero, so it would form until it had pushed the Fermi level back.", "Only the nearest neighbours are listed, so longer bonds may be left out. HSE06 often makes so wide a gap too narrow, by a few tenths of an eV or, in the widest, by over 2 eV, so levels may lie further from one edge or both than is given, and one just inside the true gap may be missed. The edges' error also passes into the formation energies of charged states, and of those with a shallow or localised carrier."]}, "run_times": {"this_property": ["Our DFT code, r²SCAN single point, 2 runs (12 atoms): 14 s (3×3×3 k-mesh) and 23 s (5×5×5 k-mesh) on 4 vCPUs.", "Our DFT code, r²SCAN single point with band energies, 3 runs (12 atoms): from 13 s (3×3×3 k-mesh, bands at 5 k-points) to 76 s (4×4×4 k-mesh, bands at 4 k-points) on 4 vCPUs, summing to 1.9 min.", "Our DFT code, HSE06 single point with band energies (12 atoms, 3×3×3 k-mesh, bands at 3 k-points): 2.2 min on 16 vCPUs (AMD EPYC).", "Our DFT code, r²SCAN DFPT Γ-point phonons, permittivity and Born charges with their ground state (12 atoms, 36 k-points, 6×6×6 k-mesh for the density and further k-points of its own for the field's response): 9 s on one H100 GPU.", "pydefect, finite-size charge corrections, 15 runs: 2 to 3 s each on 4 vCPUs, summing to 32 s.", "Its runs, timed or not, include those on the perfect crystal, and any on an element, but not those behind its hull of competing phases."]}}